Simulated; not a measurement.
{"formula": "ScPdCuGa", "space_group": "F-43m", "property": "optical response and colour of a metal", "method": {"name": "r²SCAN", "program": "dft", "known_error": "In our tests on 21 metals, its reflectance near 633 nm missed the measured one by 4 percentage points in the median, but by 19 to 28 in copper, TiN and AuAl₂, and in an earlier test by 38 in VN."}, "notes": ["The spectrum is that of independent particles, without local fields or spin–orbit coupling. The free electrons' damping isn't calculated, but taken as 0.1 eV. The transitions between bands are smeared by 0.1 eV, and their lifetimes, which would smooth peaks and dips, are left out.", "A reflectance is a flat surface's at normal incidence, and the colour is that of its mirror reflection in daylight. They and ε are means over polarisations. The film is free-standing and has that mean ε, and the sunlight is AM1.5G. The sphere is far smaller than the wavelength, and a value for a range is a mean over photon energy. The dip is the lowest clear local minimum from 390 to 750 nm, and its place is only rough.", "r²SCAN puts the filled d bands of Cu too high, so any transitions from them begin too low, in a true metal by some tenths of an eV.", "The lowest plasmon is taken as the first energy at which ε₁ rises through zero with an ε₂ under 2, or under 5 if that zero is sharp. The strongest peak of energy loss can lie far higher. Over 8 eV ε₁ often grazes zero, so the plasmon can be many eV wide, and another zero could have counted. Its energy hasn't been tested against measurement."], "structure": {"cell": {"a": 6.254}, "sites": [["Sc", "4a", 0, 0, 0], ["Pd", "4c", 0.25, 0.25, 0.25], ["Cu", "4d", 0.75, 0.75, 0.75], ["Ga", "4b", 0.5, 0.5, 0.5]], "relaxed_in": "r²SCAN", "starting_structure": "a calculated one from the Open Quantum Materials Database"}, "values": {"unscreened_plasma_energy_of_free_electrons_eV": 5.03, "lowest_plasmon_eV": 13.72, "interband_onset_eV": null, "reflectance_percent": {"450 nm": 32, "550 nm": 46, "633 nm": 65, "650 nm": 66}, "permittivity_at_633_nm": {"ε1": -9.0, "ε2": 11}, "dip_in_reflectance": {"wavelength_nm": 430, "reflectance_percent": 31}, "interband_ε2": {"0.5 eV": 74, "0.75 eV": 33, "1 eV": 14, "1.25 eV": 30, "1.5 eV": 26, "2 eV": 9.6, "3 eV": 7.6, "5 eV": 9.3}, "plasmonic_quality_−ε1/ε2_at_633_nm": 0.83, "colour_CIELAB": {"L*": 75, "a*": 12, "b*": 20, "C*": 24}, "sunlight_absorbed_by_an_opaque_piece_percent": 41, "daylight_through_a_10_nm_film_percent": 48, "absorption_of_a_small_sphere_in_water_um2_per_um3": {"400 to 700 nm": 23, "700 to 1350 nm": 5.4}, "mean_interband_ε2_from_800_to_2500_nm": 32}, "ground_state": {"method": "r²SCAN", "program": "dft", "energy_above_hull_meV_per_atom": 53, "magnetic_order": "none"}, "notes_on_the_results": {"notes": ["The mean ε₁ first rises through zero at 1.15 eV, but with an ε₂ of 23 that is too damped to count as a plasmon. The lowest zero that is sharp, or has little loss, is the plasmon at 13.72 eV.", "Up to 8 eV, the mean ε₂ of the transitions between bands has local peaks of 33 at 1.4 eV, 14 at 3.6 eV, 13 at 5.3 eV and 5.7 at 7.7 eV. It is already over 1 at 0.3 eV, the lowest energy that is looked at, so no onset is given. A clear window, in which it stays under 1 just above the plasmon, is looked for only where the plasmon lies under 5 eV.", "Between 0.5 and 5 eV, a small sphere of it in water absorbs with its most prominent peak at 2.25 eV, where its cross-section for each volume is 36 μm² per μm³ and ε is −2.7 + 6.5i. By 5 eV that cross-section has risen further, to 48. The sphere's plasmon needs ε₁ near −3.5 and a small ε₂."]}, "run_times": {"this_property": ["r²SCAN single point with independent-particle optics (4 atoms, 1,024 k-points, 62 bands, k·p interpolation between the k-points): 24 s on 4 vCPUs (AMD EPYC)."]}}